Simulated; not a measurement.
{"guest": "Ni", "face": "tetragonal MoSi₂(112)", "about": "Ni in place of Si, from the face inwards. That bears on whether it gathers at the face of a growing film of MoSi2, or is buried in it. The face was cut from the crystal with a = 3.22, c = 7.87 Å, with Si outermost. Its outer atoms shift off their symmetric places, in patterns that lie within 0.02 eV a cell of one another.", "method": "Plane-wave PAW DFT in VASP 6.6.1, with its usual datasets at 450 eV. rev-vdW-DF2 made the structures, from the proposals of the learned potential PET-MAD. RPBE, BEEF-vdW and r²SCAN+rVV10 are single points on those, with all lengths scaled to each one's own lattice. The face is an ideal one, in a small cell with no other defect, and energies are electronic unless they say otherwise. The slab is Mo20Si48, 10.3 Å thick with its lowest 20 atoms held, in a cell of 0.83 nm² by 24 Å. Its k-mesh is 3×2 shifted for structures and 4×4 shifted for energies, which are extrapolated from a Gaussian smearing of 0.2 eV, and have a dipole correction. The slab's runs have no spin, and each state was tested for a magnet from one start in rev-vdW-DF2. As the clean slab relaxed, an atom moved by 0.34 Å from the ideal cut. Against rev-vdW-DF2's, lengths are +0.5% in RPBE, +0.0% in BEEF-vdW, -0.5% in r²SCAN+rVV10. The guest is counted from ferromagnetic solid Ni, and the atom that it replaces from solid Si, which needn't be in equilibrium with this compound.", "search": "One Si atom was replaced in each of 4 of its planes. At each site, PET-MAD relaxed 32 starts up to 1.5 Å off the site, and DFT the lowest one or two that stayed within 2.4 Å of it and left the other atoms on theirs. Any structure in which whole planes of the film had slid was set aside, even if lower, since these values are for the unfaulted film. The guest may be lower between the atoms, on top of the face, or where a neighbour has filled the site, none of which is sought here, and nor is any barrier.", "known_errors": ["Our check against measurements, mostly quoted ones, had only lone atoms in pure metals, with no halogen and only two on a lattice site. It added the interstitials' zero-point energies. For the deepest H's energy against the enthalpy of solution in the bulk, in 14 cases (H), rev-vdW-DF2 was off by a mean 0.11 eV (24% of their mean size), and by 21% in the changes between them, which met our mark. The first figure is 42% in RPBE, 52% in BEEF-vdW and 23% in r²SCAN+rVV10. For the face's state against the deepest, beside the enthalpy of segregation, in 15 cases (C, S, Si and H), rev-vdW-DF2 was off by a mean 0.29 eV (23% of their mean size), and by 56% in the changes between them, which missed our mark. The first figure is 25% in RPBE, 25% in BEEF-vdW and 30% in r²SCAN+rVV10. Those on a lattice site were off by 0.70 eV (50%) and 0.75 eV (79%), against measurements that we had marked beforehand as weak.", "In random samples, the differences between a case's states and tops moved by a mean 0.01 eV (1% of their mean size) and at most 0.10 eV, in 174 cases, with two more k-points each way in rev-vdW-DF2. Lone atoms' formation energies then moved by a mean 0.01 eV (1% of their mean size) and at most 0.14 eV, in 171 cases. The Bader charges' grid wasn't tested.", "Our DFT code, a second code with its own datasets, differed on the energies between states and tops by a mean 0.02 eV (1% of their mean size) and at most 0.14 eV, in 122 cases, and in r²SCAN+rVV10 by a mean 0.02 eV (1% of their mean size) and at most 0.15 eV, in 122 cases. It didn't repeat the formation energies.", "On lattice sites, a larger slab moved those differences in rev-vdW-DF2 by a mean 0.11 eV (13% of their mean size) and at most 0.53 eV, in 18 cases, and the formation energies by a mean 0.09 eV (5% of their mean size) and at most 0.59 eV, in 20 cases.", "Between the atoms, a larger slab moved those differences in rev-vdW-DF2 by a mean 0.08 eV (4% of their mean size) and at most 0.37 eV, in 9 cases, and the formation energies by a mean 0.05 eV (4% of their mean size) and at most 0.20 eV, in 9 cases.", "With three times the starts, on the same potential, 1 of 119 states and 1 of 15 tops were new or over 0.05 eV lower."], "sites": [{"site_under_the_outermost_atoms_Å": 0.0, "the_guest_lies": "beside or over the vacancy, rather than in it", "formation_energy_eV": {"rev-vdW-DF2": 0.77, "RPBE": 0.67, "BEEF-vdW": 0.68, "r²SCAN+rVV10": 0.88, "range": "0.21 eV, 28% of their mean size", "signs": "agree"}, "energy_over_that_at_4.4_Å_eV": {"rev-vdW-DF2": -0.94, "RPBE": -1.04, "BEEF-vdW": -1.08, "r²SCAN+rVV10": -1.01, "range": "0.14 eV, 14% of their mean size", "signs": "agree"}, "in_rev-vdW-DF2": {"move_off_the_site_Å": 1.04, "height_over_the_clean_face's_outermost_atoms_Å": -0.27, "nearest_neighbours_Å": {"Si": [2.21, 2.28, 2.3], "Mo": [2.55, 2.72]}, "bader_charge_e": -0.47, "largest_move_of_a_film_atom_Å": 0.61, "it_and_its_neighbours_Å": "Ni 0.00 0.00 -0.27; Si 1.55 1.57 -0.36; Si 1.51 -1.01 -1.65; Si -0.83 0.14 -2.41; Mo -0.82 -2.22 -1.21; Mo -0.78 2.45 -1.14"}}, {"site_under_the_outermost_atoms_Å": 0.5, "the_guest_lies": "in the site", "formation_energy_eV": {"rev-vdW-DF2": 0.23, "RPBE": 0.16, "BEEF-vdW": 0.19, "r²SCAN+rVV10": 0.36, "range": "0.20 eV, 85% of their mean size", "signs": "agree"}, "energy_over_that_at_4.4_Å_eV": {"rev-vdW-DF2": -1.49, "RPBE": -1.55, "BEEF-vdW": -1.56, "r²SCAN+rVV10": -1.53, "range": "0.07 eV, 5% of their mean size", "signs": "agree"}, "in_rev-vdW-DF2": {"move_off_the_site_Å": 0.17, "height_over_the_clean_face's_outermost_atoms_Å": -0.3, "nearest_neighbours_Å": {"Si": [2.24, 2.24, 2.41, 2.62], "Mo": [2.71, 2.71, 2.76]}, "bader_charge_e": -0.43, "largest_move_of_a_film_atom_Å": 0.62, "it_and_its_neighbours_Å": "Ni 0.00 0.00 -0.30; Si 1.85 -1.24 -0.08; Si -1.86 -1.23 -0.08; Si 0.00 2.11 -1.47; Si 0.00 -2.27 -1.61; Mo -2.33 1.05 -1.18; Mo 2.34 1.06 -1.18; Mo 0.00 -0.03 -3.06"}}, {"site_under_the_outermost_atoms_Å": 2.5, "the_guest_lies": "in the site", "formation_energy_eV": {"rev-vdW-DF2": 1.16, "RPBE": 1.15, "BEEF-vdW": 1.19, "r²SCAN+rVV10": 1.29, "range": "0.14 eV, 12% of their mean size", "signs": "agree"}, "energy_over_that_at_4.4_Å_eV": {"rev-vdW-DF2": -0.55, "RPBE": -0.56, "BEEF-vdW": -0.56, "r²SCAN+rVV10": -0.6, "range": "0.05 eV, 9% of their mean size", "signs": "agree"}, "in_rev-vdW-DF2": {"move_off_the_site_Å": 0.13, "height_over_the_clean_face's_outermost_atoms_Å": -2.38, "nearest_neighbours_Å": {"Si": [2.29, 2.43, 2.5, 2.58, 2.6], "Mo": [2.67, 2.67, 2.7, 2.7, 2.7]}, "bader_charge_e": -0.35, "largest_move_of_a_film_atom_Å": 0.2, "it_and_its_neighbours_Å": "Ni 0.00 0.00 -2.38; Si -0.37 -0.01 -0.13; Si -0.01 -2.10 -3.61; Si 2.15 -1.05 -1.68; Si -2.24 -1.05 -1.65; Si 0.00 2.26 -3.67; Mo -0.01 2.36 -1.15; Mo -0.02 -2.32 -1.07; Mo 0.00 0.09 -5.08; Mo -2.30 1.25 -3.06; Mo 2.29 1.25 -3.07"}}, {"site_under_the_outermost_atoms_Å": 4.4, "the_guest_lies": "in the site", "formation_energy_eV": {"rev-vdW-DF2": 1.71, "RPBE": 1.71, "BEEF-vdW": 1.75, "r²SCAN+rVV10": 1.9, "range": "0.19 eV, 11% of their mean size", "signs": "agree"}, "in_rev-vdW-DF2": {"move_off_the_site_Å": 0.09, "height_over_the_clean_face's_outermost_atoms_Å": -4.3, "nearest_neighbours_Å": {"Si": [2.46, 2.47, 2.48, 2.49, 2.57], "Mo": [2.66, 2.68, 2.71, 2.72, 2.74]}, "bader_charge_e": -0.32, "largest_move_of_a_film_atom_Å": 0.27, "it_and_its_neighbours_Å": "Ni 0.00 0.00 -4.30; Si -0.04 0.00 -1.84; Si 2.15 -1.07 -3.73; Si -2.16 -1.07 -3.73; Si -0.01 -2.13 -5.60; Si -0.01 2.20 -5.62; Mo -0.01 -2.33 -3.00; Mo -0.01 2.37 -3.05; Mo 2.31 1.20 -5.06; Mo -2.32 1.20 -5.06; Mo -0.01 0.06 -7.04"}}], "doubts": ["Some of these results are doubtful; see the notes after them."], "notes_on_the_results": {"doubts": ["The state at 0.5 Å isn't the lowest that was found. A structure with one of the film's atoms moved by over 1.5 Å lies 0.19 eV lower, in rev-vdW-DF2 on the structures' mesh, and such structures weren't sought for themselves."]}, "run_times": ["rev-vdW-DF2 single points on a crystal at several volumes in VASP, 3 runs (1 to 3 atoms): 356 to 444 s each on 16 vCPUs (AMD EPYC).", "RPBE single points on a crystal at several volumes in VASP, 3 runs (1 to 3 atoms): 23 to 72 s each on 16 vCPUs (AMD EPYC).", "BEEF-vdW single points on a crystal at several volumes in VASP, 3 runs (1 to 3 atoms): 380 to 454 s each on 16 vCPUs (AMD EPYC).", "r²SCAN+rVV10 single points on a crystal at several volumes in VASP, 3 runs (1 to 3 atoms): 106 to 568 s each on 16 vCPUs (AMD EPYC).", "a search with the learned potential PET-MAD, 5 runs (68 atoms): 41 to 99 s each on 16 vCPUs (AMD EPYC, Intel Xeon).", "rev-vdW-DF2 relaxation of a slab in VASP, with the learned potential PET-MAD choosing the steps, 9 runs (68 atoms): 604 to 1,078 s each on 16 vCPUs (AMD EPYC, Intel Xeon).", "rev-vdW-DF2 single point on a slab in VASP, with Bader's charges by critic2, 5 runs (68 atoms): 485 to 798 s each on 16 vCPUs (AMD EPYC).", "RPBE, BEEF-vdW and r²SCAN+rVV10 single points on a slab in VASP, 5 runs (68 atoms): 2,324 to 5,231 s each on 16 vCPUs (AMD EPYC, Intel Xeon).", "rev-vdW-DF2 test for spin in VASP, 5 runs (68 atoms): 1,051 to 1,730 s each on 16 vCPUs (AMD EPYC)."]}